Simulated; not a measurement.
{"film": "amorphous In–Ga oxide (In:Ga = 1:1)", "defect": "an oxygen vacancy", "method": "Plane-wave PAW DFT in VASP 6.6.1, with the potentials In_d, Ga_d_GW, Zn, O and H, at 450 eV, in a periodic amorphous cell of about 72 metal atoms, made self-consistent at the one k-point (¼, ¼, ¼). Each run begins with a rough one in PBEsol, which in a charged cell gives a BRMIX warning, as it starts from neutral atoms. Every run is a single point at a structure that r²SCAN relaxed in our DFT code, in a cell that a learned potential had quenched. A defect's structure is a minimum from a search about one site. It needn't be the lowest there, nor its charge the stable one. The cell has one defect for about 100 O, and a uniform background cancels any charge. Its O are matched to the perfect film's by the least movement, which also names any vacant site, and a distance from the defect is from the nearest of that site and its H. r²SCAN and LAK are meta-GGAs, and HSE06 is a screened hybrid. A quadrupole coupling, as NMR sees it, is C_Q = eQV_zz/h, where V_zz is the largest principal value in size of the electric field gradient at the nucleus, with the atoms at rest and no spin. η is that tensor's asymmetry, from 0 to 1, and near 1 the sign of C_Q means little. Q is 2.85783 for ²H, −25.58 for ¹⁷O, 772 for ¹¹⁵In, 107 for ⁷¹Ga and 122 for ⁶⁷Zn, in mb (Pyykkö, Mol. Phys. 116, 1328, 2018), the last good to 8%. The cores are frozen, so their polarisation is left out. The atoms described are any H, any hydroxyl's O, the nearest metal to any H on metal and, where electrons are trapped, the nearby metal or pair of metals whose spheres gain most s electrons in r²SCAN. Beside an H, those must also match the metals that hold the electrons in our DFT code. If that leaves no O or no metal, the most changed one is added, which is that within 4 Å whose 1s level the defect moves most, up or down. In, Ga and Zn count as bonded to O within 2.65, 2.35 and 2.5 Å, and to H within 2.45, 2.2 and 2.25, and H to O within 1.3.", "film's_making": "The film is modelled by 8 cubic, periodic and stoichiometric cells of 180 atoms, with no surface and no hydrogen of their own. A learned potential cooled each from a melt, at 10 K/ps from 1,900 to 700 K, at no pressure. r²SCAN relaxed the cells to zero pressure, though a cube keeps a shear stress of about 1 GPa, and aged them: it put a vacancy (neutral, and +2) or a proton at each O, or a hydride beside each metal atom, relaxed, undid that and relaxed again, and kept any form that was over 0.04 eV lower with no O–O or metal–metal bond. A wider search can still find lower ones. A sputtered or ALD film isn't made so, and its structure may differ.", "known_errors": "Against PySCF's r²SCAN with all electrons in 11 small molecules, the gradients at In, Ga and Zn were on average 10 to 12% too small with the usual potentials, and 2 to 4% with semicore ones, which free the next s and p shells. With either they were about 4% too small at O, and 3% too large at H. In four cells of amorphous InGaZnO₄, semicore potentials raised In's by 10%, Ga's by 9% and Zn's by 4%. No value here is corrected for that. In five defects' cells with the usual potentials, a cutoff of 600 eV or four k-points moved an element's in r²SCAN by under 1% on average. No larger cell was tried, and no second code has repeated a film.", "lab_check": "Against seven measured couplings of Zn, Ga and O in crystalline oxides and hydroxides, r²SCAN's median miss was 20%, which misses our bar of 15%, LAK's 20% and HSE06's 18%. r²SCAN's were 20 to 26% too small at three Ga, 43% at the one Zn, and up to 17% too large at three O. With semicore potentials, which we tried afterwards, its median miss was 18%. We found none at In or H, or in a film.", "series": "Quadrupole couplings: oxygen vacancies in amorphous In–Ga oxide (In:Ga = 1:1)", "cell": {"name": "cell 1, site 163, from a later search", "atoms_with_no_defect": "In36 Ga36 O108", "side_Å": 13.14, "film's_density_g/cm³": 6.02}, "charge": "+2", "metals_about_the_vacant_site_in_the_perfect_film": "InGa2", "atoms_within_4_Å_of_the_defect_or_described_below,_by_their_numbers_in_this_cell,_xyz_in_Å": "the vacant site: 0.00 0.00 0.00; O 132: -0.26 1.43 -0.37; O 109: 0.08 -0.48 1.44; Ga 48: 1.04 1.06 0.92; Ga 53: -1.64 -0.18 0.70; In 27: -0.26 -0.08 -2.04; O 89: -2.08 -0.44 -1.12; O 94: 2.75 0.74 0.40; Ga 46: 0.77 -2.19 1.81; O 126: 0.20 -2.20 -1.99; O 99: 1.70 0.33 -2.42; O 110: -2.26 1.42 1.44; Ga 67: -1.76 2.64 0.01; O 96: -0.61 -3.09 1.07; O 165: 0.99 2.16 2.37; O 166: -2.92 -1.50 0.97; O 100: 2.51 -2.36 1.23; In 12: 3.46 -0.18 -1.41; O 88: -1.12 1.06 -3.61; In 14: -0.49 -3.81 -0.83; Ga 39: -3.51 -1.69 -0.81", "about_this_form": ["A wider search in r²SCAN has since found a lower form at this site and charge.", "The film doesn't go back once this defect is undone, so its changes include a lasting rearrangement."], "nuclei": [{"nucleus": "¹⁷O of atom 100", "is": "the most changed O within 4 Å", "neighbours_(and_how_many_O_each_metal_has)": "Ga at 1.84 Å (4 O), In at 2.08 Å (5 O), In at 2.14 Å (5 O)", "from_the_defect_Å": 3.66, "in_the_perfect_film": "Ga at 1.89 Å (5 O), In at 2.02 Å (6 O), In at 2.19 Å (5 O)", "moved_from_there_Å": 0.28, "in_the_perfect_film_in_r²SCAN": {"C_Q_MHz": 5.06, "η": 0.63}, "C_Q_MHz": {"r²SCAN": 5.8, "LAK": 5.32, "HSE06": 6.07}, "η": {"r²SCAN": 0.34, "LAK": 0.35, "HSE06": 0.34}}, {"nucleus": "¹¹⁵In of atom 14", "is": "the most changed metal within 4 Å", "neighbours": "O at 2.04, 2.10, 2.10, 2.21, 2.30 and 2.32 Å; nearest metal Ga at 2.85 Å", "from_the_defect_Å": 3.93, "in_the_perfect_film": "O at 2.07, 2.08, 2.12, 2.24, 2.32 and 2.41 Å; nearest metal Ga at 2.90 Å", "moved_from_there_Å": 0.06, "in_the_perfect_film_in_r²SCAN": {"C_Q_MHz": 201, "η": 0.94}, "C_Q_MHz": {"r²SCAN": 240, "LAK": 239, "HSE06": 252}, "η": {"r²SCAN": 0.55, "LAK": 0.54, "HSE06": 0.55}}], "other_atoms_within_4_Å": {"columns": "the atom (and its neighbours), its distance from the defect in Å, C_Q in MHz in the perfect film in r²SCAN, the same here in r²SCAN, LAK and HSE06, and η here in r²SCAN", "rows": ["O 132 (InGa2, was Ga3) 1.50 6.27 3.93 3.67 4.08 0.54", "O 109 (Ga3) 1.52 4.65 4.58 4.20 4.85 0.43", "Ga 48 (4 O) 1.75 14.6 17.1 17.1 17.8 0.38", "Ga 53 (4 O) 1.79 -13.8 -12.3 -12.3 -12.8 0.72", "In 27 (5 O) 2.06 -213 -307 -305 -324 0.72", "O 89 (InGa2) 2.40 5.22 5.12 4.85 5.30 0.40", "O 94 (InGa2) 2.87 4.29 4.12 3.86 4.29 0.74", "Ga 46 (4 O, was 5 O) 2.94 16.0 15.2 15.2 15.7 0.38", "O 126 (In2Ga) 2.97 6.08 5.92 5.60 6.13 0.28", "O 99 (In2Ga) 2.97 4.89 5.42 4.93 5.69 0.50", "O 110 (Ga3) 3.03 6.69 5.53 5.22 5.70 0.33", "Ga 67 (5 O) 3.17 -19.2 -12.4 -12.3 -12.8 0.96", "O 96 (In2Ga) 3.33 5.28 4.77 4.49 4.91 0.44", "O 165 (InGa2) 3.35 5.97 5.71 5.31 5.96 0.37", "O 166 (InGa2) 3.43 6.31 5.96 5.62 6.16 0.39", "In 12 (5 O) 3.74 308 -243 -241 -257 0.92", "O 88 (InGa2) 3.92 4.38 5.49 5.02 5.78 0.38", "Ga 39 (5 O, was 4 O) 3.98 -8.2 12.0 12.1 12.3 0.94"]}, "run_times": ["r²SCAN ground state, with core levels and field gradients, in VASP, 2 runs (179 to 180 atoms): 625 to 832 s each on 16 vCPUs (AMD EPYC).", "LAK ground state, with core levels and field gradients, in VASP (179 atoms): 712 s on 16 vCPUs (AMD EPYC).", "HSE06 ground state, with core levels and field gradients, in VASP (179 atoms): 3,677 s on 16 vCPUs (AMD EPYC)."]}